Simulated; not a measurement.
{"fragment": "HCOOH", "formula": "CH2O2", "covered_by": "dmpd*, 2 in the cell, or 1.3 a nm²", "abbreviations": {"dmpd": "2,4-dimethylpentadienyl, C7H11"}, "face": "Ru(0001)", "about": "Part of a network of reactions for the thermal atomic layer deposition of Ru on itself. The slab was cut from the crystal at rev-vdW-DF2's lattice (a = 2.711, c = 4.276 Å), and is 6.4 Å thick, with its lowest 50% of atoms held. In rev-vdW-DF2's tests of this slab with Cl, CO and an adatom, a finer k-mesh than the energies' moved an energy of adsorption by up to 0.01 eV (0.5%), a wider cell (where the site was the same) by 0.01 eV (0.6%), and more held layers by 0.07 eV (3.3%), where the percentages are of those energies' mean size.", "method": "Plane-wave PAW DFT in our DFT code. rev-vdW-DF2 made the structures and vibrations, from starts that learned potentials proposed, and r²SCAN+rVV10, optB88-vdW and RPBE are single points on those structures. optB88-vdW is close kin to rev-vdW-DF2, so their agreement shows little. RPBE has no dispersion, so it binds large fragments too weakly, to the slab and to each other. A star marks what is adsorbed. Energies are electronic, with no zero-point energy unless they say so. PET-MAD ran with D3 dispersion. The slab is Ru100, with its lowest 50 atoms held, in a cell of 1.59 nm² by 25 Å, with a dipole correction. Its k-mesh is 2×2 shifted for structures and 3×3 shifted for energies, which are extrapolated from a Gaussian smearing of 0.2 eV. Each energy had a search for lower electronic states. rev-vdW-DF2's also tested for a magnet, and the other methods have spin only where it found one. In a bond or a structure the slab's atoms are marked (s) and the layer's (l), and z is from the slab's highest atom under the layer alone. Atoms count as bonded within 1.22 times the sum of their covalent radii plus 0.1 Å, and hollows of different stacking aren't told apart. Wavenumbers are with the slab held still, so by the reduced mass the stretch of a bond to one of its atoms is too low, by up to about half where that atom is much the lighter. The layer is held still too, so the stretch of a heavy atom's bond to one of its light atoms can be several times too low. The layer's copies are spectators, and whatever the equation names is added to them. Every structure has that same count, which stay whole on the slab but are arranged anew, and its energy is taken against the layer alone, as its own search arranged it, which needn't be the lowest way. What is added can squeeze the spectators into the rest of a small cell, which can cost more than on a wide face at this coverage. Only a metal atom that is added, bare or in a complex, may bond to spectators, and not if one of its ligands is their like. Any other bond to one counts as another species, and so as another step. Whether such a layer would form, or last at a process's temperature, isn't tested here.", "the_layer_alone_in_rev-vdW-DF2": {"copies_by_their_bonds": {"C to 1 Ru (×3); C to 3 Ru (×2); H to 1 Ru": 2}}, "known_errors": ["Against 9 binding energies of H, O and small molecules on Ru, Rh and Ir, derived from measurements, the mean absolute error was 0.33 eV (29% of the mean size) in rev-vdW-DF2, 0.49 (43%) in r²SCAN+rVV10, 0.33 (29%) in optB88-vdW and 0.29 (25%) in RPBE. In rev-vdW-DF2, all of them were too strong. RPBE's error is mostly that of NH₃ and two alkanes, which it binds too weakly or not at all. In rev-vdW-DF2, 7 differences between them of over 0.2 eV (0.61 on average) were 25% off, and 100% had the right sign. So rev-vdW-DF2 missed our pass mark (0.2 eV and 25%, with differences under 50% off and 85% right in sign). Trends between faces are barely tested. No measured case had a halogen, a precursor or a large ligand, or was on Mo or a compound.", "That check is of clean faces. Among spectators only two values were checked, water's binding among O on Ru and CO's barrier to burning among O on Rh (with 0.44 of a layer, against the measured 0.5), and the mean absolute error was 0.18 eV (20% of the mean size) in rev-vdW-DF2, 0.33 (37%) in r²SCAN+rVV10, 0.18 (21%) in optB88-vdW and 0.27 (30%) in RPBE. These are too few for a pass.", "A lower arrangement may exist. A fragment that is no step's reactant has seldom had such a start.", "Of 161 random states and tops on covered faces, a search twice as long from another seed found one lower by over 0.1 eV for 29 (18%), by 1.12 eV at most, and only a higher one for 25. It found one for 1 of the 2 that had none.", "In 14 random cases with no spin in the narrower cells, VASP's r²SCAN+rVV10 gave the saddles' heights over their two ends within 0.008 eV of this program's on average (1.0% of their mean size), and 0.04 eV at worst."], "search": "The learned potential PET-MAD relaxed 73 starts, and then 32 changes to the lowest. Some were set aside, as it broke up (5 starts). Another learned potential relaxed the lowest again. DFT relaxed 4 of the proposed structures.", "reaction": "HCOOH(g) → HCOOH*", "its_energy_eV": {"covered": {"rev-vdW-DF2": -0.79, "r²SCAN+rVV10": -0.9, "optB88-vdW": -0.91, "RPBE": -0.1, "range": "0.81 eV, 120% of their mean size (0.12 eV without RPBE)", "signs": "agree"}, "clean": {"rev-vdW-DF2": -0.84, "r²SCAN+rVV10": -1.02, "optB88-vdW": -0.86, "RPBE": -0.19}}, "rise_from_the_clean_face_eV": {"rev-vdW-DF2": 0.05, "r²SCAN+rVV10": 0.12, "optB88-vdW": -0.05, "RPBE": 0.09, "range": "0.17 eV, of values near zero (0.17 eV without RPBE)", "signs": "differ"}, "in_rev-vdW-DF2": {"bonded": "O to 1 Ru", "bonded_on_the_clean_face": "O to 1 Ru", "bonds_to_the_slab_Å": {"O1–Ru(s)": [2.18]}, "own_bonds_Å": {"O1–C2": 1.24, "C2–H3": 1.1, "C2–O4": 1.31, "O4–H5": 1.04}, "bader_charge_e": -0.11, "bader_charges_e": {"O1": -1.14, "C2": 1.56, "H3": 0.08, "O4": -1.11, "H5": 0.5}, "work_function_eV": {"the_layer_alone": 3.85, "with_it": 3.76}, "wavenumbers_cm-1": "67 86 122 155 243 286 654 728 955 1143 1278 1354 1591 2515 2972", "to_the_nearest_spectators_Å": ["O1–H(l) 2.60", "O1–H(l) 2.63"], "structure_Å": "O1 0.00 0.00 2.11; C2 -0.72 0.45 3.02; H3 -0.42 0.30 4.07; O4 -1.84 1.10 2.90; H5 -2.08 1.21 1.89; Ru(s) -0.14 0.07 -0.06; H(l) 2.52 -0.55 2.43; H(l) -0.85 -2.49 2.05"}, "notes": ["Some of the clean face's values are from a cell of another width."], "run_times": ["a search for a fragment's layers with the learned potential PET-MAD (244 atoms): 5,777 s on 16 vCPUs (AMD EPYC).", "anneals by molecular dynamics, and relaxations with a learned potential, and not DFT (136 atoms): 109 s on one shared H100.", "relaxations with a learned potential, and not DFT, 2 runs (136 to 141 atoms): 1 to 3 s each on one shared H100.", "rev-vdW-DF2 relaxation of a slab in our DFT code, 8 runs (136 to 141 atoms): 282 to 1,604 s each on 16 vCPUs (AMD EPYC, Intel Xeon).", "rev-vdW-DF2 single point on a slab in our DFT code, with a search for lower electronic states, 4 runs (136 to 141 atoms): 92 to 1,778 s each on 16 vCPUs (AMD EPYC, Intel Xeon).", "a search for a fragment's poses with the learned potential PET-MAD (105 atoms): 618 s on 16 vCPUs (AMD EPYC).", "a search for a fragment's poses among spectators with the learned potential PET-MAD (141 atoms): 555 s on 16 vCPUs (AMD EPYC).", "r²SCAN+rVV10 single point on a slab in our DFT code, with a search for lower electronic states, 2 runs (136 to 141 atoms): 489 to 768 s each on 16 vCPUs (AMD EPYC, Intel Xeon).", "optB88-vdW single point on a slab in our DFT code, with a search for lower electronic states, 2 runs (136 to 141 atoms): 145 to 396 s each on 16 vCPUs (AMD EPYC, Intel Xeon).", "RPBE single point on a slab in our DFT code, with a search for lower electronic states, 2 runs (136 to 141 atoms): 117 to 130 s each on 16 vCPUs (AMD EPYC).", "rev-vdW-DF2 force constants of an adsorbate by finite differences in our DFT code (141 atoms): 2,192 s on 16 vCPUs (Intel Xeon)."]}